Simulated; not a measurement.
{"formula": "Au2InGa", "space_group": "P2_1/m", "property": "surface energy and work function", "of": {"face": "(1 0 0)", "termination": "2 Au, with In at 0.48 Å beneath it as cut"}, "method": {"name": "r²SCAN on a slab", "program": "dft", "known_error": "In our r²SCAN tests, work functions were 0.2 eV too low on average and up to 0.7 (37 faces of 16 crystals), and five elements' mean surface energies within 21% of measurement; compounds' are untested."}, "notes": ["The surface stress is rough: in our test on one face of a metal, it went from 0.8 to 1.9 N/m with the mesh and the thickness.", "The cut breaks 13.9 Au–Au (2.87 to 2.93 Å) and 13.9 Au–In (2.98 to 3.06 Å) bonds per nm², for the two new faces together.", "The slab is bare and stoichiometric. A learned potential (PET-OMat) chose its cut and starting positions, from which r²SCAN relaxed it. A reconstruction may have been missed, and no other thickness was tried.", "The values leave out spin–orbit coupling."], "values": {"surface_energy_J_per_m2": 0.62, "work_function_eV": 4.31, "tensile_surface_stress_averaged_over_directions_N_per_m": 0.6, "outer_atoms_move_out_from_slab_middle_A": {"Au": -0.12}}, "structure": {"cell": {"a": 5.767, "b": 3.894, "c": 7.407, "beta": 109.3}, "sites": [["Au", "2e", 0.186, 0.25, 0.0093], ["Au", "2e", 0.197, 0.25, 0.5809], ["In", "2e", 0.7199, 0.25, 0.6775], ["Ga", "2e", 0.6594, 0.25, 0.1669]], "relaxed_in": "r²SCAN", "starting_structure": "a calculated one from the Alexandria database", "slab": {"atoms": 24, "thickness_A": 16.3, "surface_cell": {"a": 3.89, "b": 7.41, "gamma": 90.0}}}, "ground_state": {"method": "r²SCAN", "program": "dft", "energy_above_hull_meV_per_atom": 18, "magnetic_order": "none"}, "notes_on_the_results": {"notes": ["Another cut of this face gives 0.72 J/m²."]}, "run_times": {"this_property": ["The learned potential PET-OMat, first guess at the structure, which DFT may not use (8 atoms): 8 s on 4 vCPUs (Intel Xeon).", "The learned potential PET-OMat, screening and relaxations of candidate slabs, 4 runs (at most 112 atoms): from 37 s (1 face) to 5.0 min (15 faces) on 16 vCPUs, summing to 7.6 min.", "r²SCAN relaxation in a fixed cell, 6 runs (cell with vacuum): from 18 s (16 atoms, 70 k-points, 4 steps) to 2.1 min (32 atoms, 36 k-points, 6 steps) on 16 vCPUs, summing to 4.6 min.", "r²SCAN single point, 10 runs: from 11 s (8 atoms, 1,274 k-points) to 77 s (24 atoms, 112 k-points, cell with vacuum) on 16 vCPUs, summing to 5.5 min.", "Together these used 4.7 vCPU-hours.", "These runs were for 6 cuts of its faces together."]}}